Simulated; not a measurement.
{"formula": "SrMg2ReN4", "space_group": "Pmn2_1", "property": "magnetic ground state among collinear orders", "method": {"name": "r²SCAN", "program": "dft", "known_error": "On insulators without a U in our tests, it told rightly whether a magnet has a net moment or is an antiferromagnet in 124 of 135, missed measured ordered moments by 0.4 μB on average, and gave an order to 9 of 22 that really have none. Its competing phases and elements may have used any of our builds. Put on one zero, their energies agreed within 0.13 meV per atom in nine of ten, but about one magnetic run in fifty ended in another state."}, "notes": ["The moments are spins alone, and a site's is that within a sphere whose radius is about 0.4 of its atom's shortest bond.", "The values with spin–orbit coupling rest on a further run, with no atom moved and the spins started along c. All the others leave it out.", "The magnetic orders were compared without spin–orbit coupling, which is strong on Re, and can change which is lowest."], "caution": "Some of these results are doubtful; see the notes after them.", "structure": {"cell": {"a": 7.465, "b": 5.711, "c": 5.504}, "sites": [["Sr", "2a", 0, 0.1881, 0], ["Mg", "4b", 0.247, 0.3232, 0.4857], ["Re", "2a", 0, 0.8019, 0.4757], ["N", "2a", 0, 0.1287, 0.5248], ["N", "2a", 0, 0.7629, 0.1401], ["N", "4b", 0.1986, 0.6605, 0.6145]], "relaxed_in": "r²SCAN", "starting_structure": "a calculated one from the Alexandria database"}, "values": {"magnetic_order": "antiferromagnetic", "kind_of_order_is_decided_in_this_method": true, "net_moment_μB_per_formula_unit": 0.0, "site_moments_μB": {"Re": [0.34, -0.34]}, "with_spin_orbit": {"sizes_of_spin_moments_μB": {"Re": 0.33}}, "without_it_on_the_same_k_points": {"sizes_of_spin_moments_μB": {"Re": 0.34}}, "list_of_orders": [{"order": "the ground state's order (spins opposed in half of the Re–Re pairs at 5.16 Å, all at 5.50 Å, all at 5.72 Å and all at 7.46 Å)", "energy_meV_per_magnetic_atom": -5.0}, {"order": "spins opposed in half of the Re–Re pairs at 5.16 Å, all at 5.50 Å, none at 5.72 Å and all at 7.46 Å", "energy_meV_per_magnetic_atom": -4.3}, {"order": "spins opposed in half of the Re–Re pairs at 5.16 Å, all at 5.50 Å, all at 5.72 Å and none at 7.46 Å", "energy_meV_per_magnetic_atom": -2.8}, {"order": "spins opposed in half of the Re–Re pairs at 5.16 Å, all at 5.50 Å, none at 5.72 Å and none at 7.46 Å", "energy_meV_per_magnetic_atom": -2.7}, {"order": "parallel spins", "energy_meV_per_magnetic_atom": 0}, {"order": "spins opposed in all of the Re–Re pairs at 5.16 Å, none at 5.50 Å, all at 5.72 Å and none at 7.46 Å", "energy_meV_per_magnetic_atom": 6.1}]}, "ground_state": {"method": "r²SCAN", "program": "dft", "energy_above_hull_meV_per_atom": 59}, "notes_on_the_results": {"notes": ["By their coarse meshes of k-points, the list's energies can be several meV off.", "Spins are opposed in half of the Re–Re pairs at 5.16 Å and in all at 5.50 Å. The spins form (111) layers 1.4 to 2.1 Å apart, two up and two down.", "This is the lowest state found from 11 collinear starts. The list's distances and energies, per Re, are from rougher runs with fewer k-points, on the structure relaxed from parallel spins. With the two compared states relaxed and with the full k-points, this state lies 5.8 meV per Re below parallel spins. The list leaves out further states, from +2.2 up.", "Calculated moments can open a gap as narrow as this crystal's in one that is really a metal, as r²SCAN's do in TaSe₂, though a real gap may also be wider."]}}